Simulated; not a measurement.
{"formula": "CaMoSiO5", "space_group": "C2/c", "property": "band gap and magnetic moments under pressure", "method": {"name": "r²SCAN+U (U = 2.7 eV on Mo), from cells of slightly less and more volume with the shape and atoms relaxed, at 0 K", "program": "dft", "known_error": "In our tests of r²SCAN on nine mostly stiff crystals without moments, the gap's dE/d ln V was on average 1.0 eV from the measured one and its dE/dP 7 meV per GPa, though a soft crystal's error per GPa can be many times that, and those tests say nothing of a magnet's slopes."}, "notes": ["The remaining notes are on the crystal's structure and ground state.", "The gap in r²SCAN+U may be too narrow, but a U on Mo or W can also open a gap in a crystal that is really a metal.", "r²SCAN+U can choose the wrong magnetic order, or give one to a crystal that really has none."], "caution": "Some of these results are doubtful; see the notes after them.", "values": {"gap_slope_with_pressure_meV_per_GPa": -14.0, "gap_slope_with_log_volume_eV": 1.72, "least_direct_gap_slope_with_log_volume_eV": 0.23, "log_moment_slope_with_log_volume": 0.09, "hydrostatic_bulk_modulus_GPa": 122}, "structure": {"cell": {"a": 6.664, "b": 8.866, "c": 7.207, "beta": 114.07}, "sites": [["Ca", "4e", 0, 0.3335, 0.25], ["Mo", "4a", 0, 0, 0], ["Si", "4e", 0, 0.681, 0.25], ["O", "4e", 0, 0.0755, 0.25], ["O", "8f", 0.109, 0.2167, 0.6261], ["O", "8f", 0.1786, 0.4346, 0.9099]], "relaxed_in": "r²SCAN+U (U = 2.7 eV on Mo)", "starting_structure": "a calculated one from the Alexandria database"}, "ground_state": {"method": "r²SCAN+U", "program": "dft", "energy_above_hull_meV_per_atom": 18, "band_gap_eV": 0.92, "magnetic_order": "antiferromagnetic"}, "notes_on_the_results": {"notes": ["With 2% less and more volume (steps of 0.02 in ln V), and the shape and atoms relaxed, in the same magnetic order, the pressure changes by +2.55 and −2.35 GPa, which is a bulk modulus of 122 GPa. Each 1% of volume changes a by 0.49%, b by 0.17% and c by 0.43%, and the angles too.", "The r²SCAN+U gap changes by −35 meV when squeezed and by +34 meV when stretched, so dE/d ln V is 1.72 eV and dE/dP is −14.0 meV per GPa.", "The least direct gap changes by −3 meV when squeezed and by +6 meV when stretched, so its dE/d ln V is 0.23 eV and its dE/dP is −1.9 meV per GPa. The two sides differ, so that slope is rough.", "The integral of the spin density's size, which is 0.27 μB per atom, changes by −0.19% when squeezed and by +0.15% when stretched, so d ln m/d ln V is 0.09.", "A slope of under 1 eV in the volume is within the method's error, so even its sign is unsure."]}, "run_times": {"this_property": ["r²SCAN+U relaxation in a fixed cell, 9 runs (32 atoms, 120 k-points, spin-polarised): from 34 s (2 steps) to 75 s (5 steps) on 16 vCPUs (AMD EPYC), summing to 8.4 min.", "r²SCAN+U single point with band energies, 3 runs (32 atoms, 120 k-points, bands at 37 k-points, spin-polarised): 36 to 48 s each on 16 vCPUs (AMD EPYC), summing to 2.0 min.", "Together these used 2.8 vCPU-hours."]}}